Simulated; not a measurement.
{"formula": "Sb3AsS6", "space_group": "Cmc2_1", "property": "band gap", "method": {"name": "HSE06, without phonons or spin–orbit coupling, but for the values that name the coupling", "program": "dft", "known_error": "In our tests on 150 semiconductors to which it gave 1 to 4 eV, HSE06 missed the measured gap by 0.3 eV on average, and was up to about 1 eV too narrow in ionic ones."}, "notes": ["The change that spin–orbit coupling makes to the gap is from HSE06 made self-consistent with it.", "In our tests on 16 gaps under 4 eV, HSE06 with the coupling was 0.2 eV narrower than measured on average, and it can be 1 eV narrower in an ionic crystal.", "Coordinates of k are in the reciprocal axes of the conventional cell."], "caution": "The crystal's structure or ground state is in some doubt; see the notes after the results.", "values": {"band_gap_eV": 2.13, "gap_type": "direct", "valence_top_at": "zone-boundary point k = (0, 1, 0)", "conduction_bottom_at": "zone-boundary point k = (0, 1, 0)", "least_direct_gap_eV": 2.13, "band_gap_with_spin_orbit_eV": 2.07, "gap_type_with_spin_orbit": "indirect", "least_direct_gap_with_spin_orbit_eV": 2.11}, "structure": {"cell": {"a": 10.45, "b": 15.54, "c": 6.658}, "sites": [["Sb", "4a", 0, 0.1093, 0], ["Sb", "8b", 0.1907, 0.3799, 0.103], ["As", "4a", 0, 0.3273, 0.529], ["S", "4a", 0, 0.2544, 0.8337], ["S", "4a", 0, 0.4619, 0.2236], ["S", "8b", 0.1625, 0.2635, 0.3622], ["S", "8b", 0.17, 0.029, 0.8213]], "relaxed_in": "r²SCAN+rVV10", "starting_structure": "a calculated one from the Alexandria database"}, "ground_state": {"method": "r²SCAN+rVV10", "program": "dft", "energy_above_hull_meV_per_atom": 102, "band_gap_eV": 1.65, "band_gap_with_spin_orbit_eV": 1.61, "magnetic_order": "none"}, "notes_on_the_results": {"notes": ["The remaining notes are on the crystal's structure and ground state.", "The crystal's relaxation moved far from the starting structure.", "Another structure of this formula, one from the Materials Project in space group Pmc2_1, whose strongest bonds, judged by their lengths, form chains, lies 82 meV per atom below the crystal."]}, "run_times": {"this_property": ["HSE06 single point with band energies (20 atoms, 36 k-points, bands at 5 k-points): 35 s on 32 vCPUs (AMD EPYC).", "HSE06 single point with band energies (20 atoms, 8 k-points, bands at 2 k-points): 29 s on 16 vCPUs (AMD EPYC).", "HSE06+SOC single point with band energies (20 atoms, 8 k-points, bands at 2 k-points): 2.4 min on 32 vCPUs (AMD EPYC).", "Together these used 1.7 vCPU-hours."]}}